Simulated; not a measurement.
{"formula": "Cs3As2Br6Cl3", "space_group": "P-3m1", "property": "orbital make-up of the electronic states", "method": {"name": "r²SCAN+rVV10, with Löwdin's projections of the states", "program": "our DFT code", "known_error": "In our tests on 61 crystals, our DFT code and VASP agreed within 0.05 eV on a centre and 1 point on a share nine times in ten, but another choice of orbitals often changes a share by 10 to 60% of itself, and typically moves a centre by 0.1 eV, or by 0.3 for an early metal's d and 0.7 for a metal's p."}, "notes": ["Our DFT code projects the states on free atoms' orbitals, made orthogonal by Löwdin's method, and our own script averages over energy, so counts and shares are approximate.", "A shell's centre is the mean energy of the middle 80% of its filled states, over all its element's atoms, and its marks are the means around their 10% and 90% points. Its count includes its share of the bonds, so a formally empty shell has one too.", "Energies are from the valence-band top, and states are counted down to −17 eV. A shell may have gaps between its marks, so its centre is a mean and needn't be a level. Weight in a distant band can pull a mark far out, and the centre too.", "The shares of the highest filled and the lowest empty state are means over any states that are degenerate with them. Those within 0.3 eV can differ, since a flatter band nearby can outweigh that state.", "The rest of the states lies in shells that aren't named, such as most elements' outer s, or in no orbital, as between the atoms. Most metals' empty p shells aren't projected on, so their neighbours' counts and shares take in part of that weight.", "The empty d shell of Cs isn't projected on, so the other atoms' shares take in part of that weight.", "These states are calculated without spin–orbit coupling, which would split Br 4p and Cs 5p.", "The remaining notes are on the crystal's structure and ground state.", "The gap of a halide in r²SCAN+rVV10 is typically 25 to 35% too narrow, by our tests."], "structure": {"cell": {"a": 7.512, "c": 9.15}, "sites": [["Cs", "1a", 0, 0, 0], ["Cs", "2d", "1/3", "2/3", 0.3143], ["As", "2d", "1/3", "2/3", 0.8197], ["Br", "6i", 0.1728, 0.8272, 0.6708], ["Cl", "3e", 0.5, 0, 0]], "relaxed_in": "r²SCAN+rVV10", "starting_structure": "a calculated one, made by putting other elements into a structure from the Materials Project or the Crystallography Open Database and relaxing it with the learned potential PET-OMat"}, "values": {"filled_shells": {"Cs 5p": {"electrons_per_atom": 6.0, "centre_eV": -6.96, "lower_mark_eV": -7.0, "upper_mark_eV": -6.8}, "As 4s": {"electrons_per_atom": 1.9, "centre_eV": -9.64, "lower_mark_eV": -15.2, "upper_mark_eV": -1.0}, "As 4p": {"electrons_per_atom": 2.4, "centre_eV": null, "lower_mark_eV": null, "upper_mark_eV": -2.8}, "Br 4p": {"electrons_per_atom": 5.4, "centre_eV": -1.99, "lower_mark_eV": -4.2, "upper_mark_eV": -1.0}, "Cl 3p": {"electrons_per_atom": 5.6, "centre_eV": -1.96, "lower_mark_eV": -4.0, "upper_mark_eV": -1.0}}, "shares_within_0.3_eV_of_the_valence_band_top_percent": {"Br 4p": 49, "Cl 3p": 28, "As 4s": 19, "As 4p": 2, "the rest": 1}, "shares_within_0.3_eV_of_the_conduction_band_bottom_percent": {"As 4p": 60, "Br 4p": 27, "Cl 3p": 1, "As 4s": 1, "the rest": 11}, "shares_of_the_highest_filled_state_percent": {"Br 4p": 54, "Cl 3p": 24, "As 4s": 21, "the rest": 1}, "shares_of_the_lowest_empty_state_percent": {"As 4p": 59, "Br 4p": 27, "As 4s": 2, "the rest": 12}}, "ground_state": {"method": "r²SCAN+rVV10", "program": "our DFT code", "energy_above_hull_meV_per_atom": 2, "magnetic_order": "none"}, "notes_on_the_results": {"notes": ["Part of As 4p lies far down, among the s bands, which pull its lower mark down to −13.2 eV, and can pull its centre too, which comes out at −4.89 eV, so neither is given as a value.", "The highest energy at which Cs 5p holds most of the states is −6.81 eV, and the next band begins 2.00 eV above that."]}, "run_times": {"this_property": ["Our DFT code, r²SCAN+rVV10 single point with density of states (14 atoms, 48 k-points, 486-point k-mesh for the density of states): 33 s on 16 vCPUs (Intel Xeon)."]}}